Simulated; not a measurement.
{"material": "amorphous SiO₂/largely crystalline HfO₂ with an oxide layer of 75% Y and 25% Mo", "family": "dipole layers between amorphous silica and largely crystalline hafnia", "design": {"dopant": "Y", "codopant": "Mo", "share": 25}, "added_cations_1e14_per_cm2": {"Mo": 1.81, "Y": 5.44}, "method": "Learned potentials made this structure. NEP89 quenched the two films, and PET-MAD relaxed them, and then, with every mass set to 25 u, melted the middle of the stack at 5000 K, held it at 3200 K for 4.5 ps, cooled it to 1400 K in 9 ps and then to 100 K, and relaxed it. r²SCAN at 500 eV (PAW, Γ point, dipole correction) then relaxed it for up to 12 steps, towards 0.12 eV/Å. Atoms tagged 0 stayed where the potentials put them, and those tagged 2 moved as one body. The undoped stacks' and crystalline oxides' values were calculated beforehand in the DFT code, with the same PAW files. A threshold shift is the vacuum step of a blank, which is the same stack with a layer of HfO₂, less this stack's.", "check_against_measurements": "This method missed its check: for six elements, differences between mean shifts were 0.32 V off, where 0.25 was allowed and predicting no change gives 0.44. That supports a large change's direction, and not its size. The other quantities are unchecked. No measured shift was compared for Mo. Measured with Y alone, in other stacks: −0.14 V for 0.1 nm of its oxide, and −0.22 V for 0.7 nm (Zheng et al., IEEE Transactions on Electron Devices, 2022).", "limits": "There is no silicon channel, gate metal or fixed charge, and the layer was put at the interface by hand. The potentials have no explicit long-range electrostatics. PET-MAD's energies favour large dipoles more than r²SCAN's do, so it probably exaggerates differences between layers. The slab's free faces can set its gap. The melt's height is fixed by an assumed volume for each oxide, which the added thickness mostly repeats.", "note": "This is one small glass. Its step scatters from glass to glass by 0.6 to 1.2 V, depending on the layer, so only the mean of many is a prediction. A state's shares are as the DFT code divides it among the atoms, and another division would give other shares.", "zero_of_the_shifts": "The blank only adds HfO₂ to HfO₂, which should shift nothing, yet its vacuum step lies 0.26 ± 0.05 V from that of the stack with no layer, for an unknown cause. So the zero of these shifts is unsure by about that much, and those from the blank were mostly more negative than the measured ones.", "threshold_shift_of_all_cells_V": {"mean": -0.419, "standard_error": 0.08, "cells": 128, "mean_from_the_stack_with_no_layer": -0.154}, "r2SCAN": {"vacuum_step_hafnia_less_silica_eV": -0.004, "slab_gap_eV": 1.517, "highest_filled_state_shares": {"O": 0.95, "Si": 0.0, "Hf": 0.05, "Y": 0.0, "Mo": 0.0}, "lowest_empty_state_shares": {"O": 0.35, "Si": 0.01, "Hf": 0.02, "Y": 0.01, "Mo": 0.61}, "threshold_shift_V": -1.787, "largest_force_left_eV_per_angstrom": 0.099, "dopants": {"Mo": {"effective_coordination_number": 4.04, "oxygen_bond_angstrom": 1.805, "share_of_its_oxygens_on_Si": 0.22, "share_of_its_oxygens_on_Hf": 0.44}, "Y": {"effective_coordination_number": 5.28, "oxygen_bond_angstrom": 2.277, "share_of_its_oxygens_on_Si": 0.44, "share_of_its_oxygens_on_Hf": 0.56}}, "Si_O_Si_bridges": 41, "oxygens_on_one_Si": 14, "O_O_bonds": 0}, "structure_from_the_learned_potentials": {"cell_angstrom": [10.5, 10.5, 30.0], "elements": "O O Si O Si O Si O O O O Si O Si O O Si O O O O O O Si O O O O Si O O O Si Si Si O O Si O O Si O Si O O Si Si O O Si O Si Si O Si Si O O O O O O O O O O O Si O O Si Si Hf O O Hf O Hf Hf O O O O O O Hf O Hf O O O O O Hf Hf O Hf Hf O O Hf Hf O O Hf Hf Hf O O Hf O Hf O O O O O O Hf Hf O O O Hf O Hf O O O O O O O O O O O O Hf O O O Hf Hf O Y O Y O O O O Y Mo Y O O O Mo O O O Y Y O O O", "tags": "11100011000100101010111111001111011110100100110001010000101110011011010122222211221222221121222212211121121121211122221212121121112111112112112111111111111111111111111", "positions_angstrom": [[6.258, 2.586, 10.103], [5.264, 2.201, 12.458], [4.788, 1.508, 13.846], [10.055, 2.446, 9.162], [4.059, 4.326, 6.212], [10.076, 6.903, 8.004], [9.57, 9.892, 15.1], [0.624, 4.105, 17.496], [9.13, 8.247, 6.126], [6.52, 6.773, 7.967], [8.006, 0.011, 6.058], [4.653, 6.518, 10.45], [5.602, 4.932, 6.146], [1.937, 6.441, 5.904], [1.29, 4.359, 9.156], [5.473, 0.71, 6.795], [8.862, 4.147, 12.22], [7.048, 4.171, 8.199], [0.94, 9.642, 11.806], [9.766, 10.467, 7.91], [9.539, 0.466, 10.432], [5.462, 7.854, 9.951], [4.33, 0.825, 10.402], [3.13, 1.612, 9.67], [5.588, 5.224, 10.203], [9.505, 6.817, 11.727], [3.003, 5.303, 5.366], [2.064, 6.485, 7.53], [0.507, 0.529, 11.182], [8.47, 2.654, 12.776], [10.314, 3.917, 11.435], [8.945, 8.548, 14.398], [3.913, 1.186, 6.639], [9.588, 6.824, 10.104], [6.704, 4.109, 9.864], [4.172, 6.97, 11.911], [5.801, 0.425, 14.396], [9.46, 9.825, 6.42], [7.727, 4.441, 11.117], [7.665, 1.368, 8.252], [1.809, 9.397, 6.162], [8.23, 7.708, 9.738], [6.841, 5.403, 7.144], [6.835, 9.361, 8.171], [0.671, 7.429, 9.934], [10.374, 3.948, 9.782], [6.793, 7.977, 9.026], [0.389, 10.054, 5.637], [3.007, 0.001, 5.929], [4.795, 7.08, 13.406], [3.948, 2.685, 5.92], [2.89, 4.535, 9.153], [1.074, 7.456, 8.365], [0.328, 6.162, 5.6], [9.141, 1.09, 8.927], [9.542, 6.713, 6.478], [3.274, 0.882, 13.571], [3.537, 4.511, 7.693], [3.379, 3.206, 9.963], [2.49, 4.493, 15.506], [4.669, 6.333, 16.272], [3.166, 1.264, 8.084], [1.465, 8.93, 7.725], [6.655, 0.192, 11.429], [3.259, 5.977, 9.806], [2.218, 7.992, 5.4], [9.447, 5.26, 9.535], [9.644, 1.875, 13.524], [8.254, 5.712, 6.364], [1.691, 1.181, 10.279], [6.946, 0.243, 7.301], [5.698, 1.42, 11.09], [9.839, 8.697, 24.196], [2.835, 2.2, 22.627], [8.084, 4.604, 24.623], [8.087, 0.789, 23.108], [9.833, 2.202, 22.624], [4.586, 0.789, 23.111], [7.705, 10.257, 18.078], [2.451, 1.548, 18.561], [2.835, 7.447, 22.611], [1.087, 9.841, 24.628], [8.023, 1.274, 21.012], [8.09, 9.846, 24.629], [9.837, 4.92, 22.808], [6.337, 8.698, 24.2], [6.335, 10.174, 22.819], [1.088, 6.035, 23.091], [6.255, 7.7, 13.391], [3.007, 8.792, 17.005], [4.583, 9.845, 24.634], [8.42, 4.922, 17.167], [9.842, 7.448, 22.608], [2.837, 3.453, 24.209], [6.336, 3.456, 24.204], [8.084, 2.16, 24.58], [2.774, 2.204, 20.506], [9.835, 3.454, 24.206], [9.838, 10.174, 22.812], [8.071, 8.708, 19.556], [0.709, 4.773, 19.629], [7.953, 5.1, 19.099], [4.588, 2.158, 24.584], [9.818, 6.537, 19.16], [4.602, 4.928, 19.299], [1.087, 0.788, 23.106], [9.916, 1.779, 20.47], [2.62, 4.094, 19.168], [1.086, 7.399, 24.567], [4.759, 7.959, 17.683], [1.087, 4.598, 24.624], [9.824, 4.469, 15.976], [1.152, 0.835, 21.006], [4.445, 3.942, 17.322], [6.337, 4.921, 22.803], [8.089, 7.405, 24.562], [6.332, 2.2, 22.624], [2.838, 4.918, 22.81], [2.491, 3.233, 17.284], [8.087, 6.038, 23.089], [6.484, 3.854, 19.395], [4.588, 4.602, 24.625], [7.81, 6.155, 20.871], [2.836, 8.696, 24.199], [1.35, 6.106, 20.897], [6.129, 2.07, 20.454], [1.082, 2.155, 24.581], [4.71, 6.267, 20.948], [6.372, 9.033, 17.276], [0.839, 8.725, 20.174], [6.339, 7.451, 22.61], [3.398, 6.537, 18.61], [9.708, 0.275, 18.998], [10.496, 8.611, 17.604], [4.462, 3.409, 20.632], [3.74, 7.97, 14.271], [4.59, 7.404, 24.562], [1.986, 1.739, 16.037], [6.366, 7.537, 20.501], [2.836, 10.172, 22.815], [0.974, 3.23, 20.783], [4.502, 0.949, 20.955], [4.587, 6.037, 23.089], [9.91, 6.931, 13.643], [4.845, 8.617, 19.635], [2.205, 9.385, 13.461], [4.639, 5.491, 13.884], [7.064, 9.671, 13.245], [0.692, 9.893, 15.15], [0.045, 6.205, 15.561], [4.374, 2.828, 14.767], [8.841, 10.43, 16.408], [2.31, 6.767, 15.617], [9.937, 8.352, 19.228], [2.096, 2.678, 14.14], [1.292, 7.376, 13.703], [9.109, 5.004, 13.608], [9.012, 0.442, 13.924], [4.933, 4.626, 15.538], [6.558, 1.137, 18.73], [6.579, 4.345, 15.453], [9.338, 3.721, 19.668], [2.882, 7.684, 20.437], [1.54, 10.441, 17.286], [6.186, 6.418, 18.754], [10.288, 2.767, 14.723], [0.453, 1.551, 12.572]]}, "structure_after_r2SCAN": {"cell_angstrom": [10.5, 10.5, 30.0], "elements": "O O Si O Si O Si O O O O Si O Si O O Si O O O O O O Si O O O O Si O O O Si Si Si O O Si O O Si O Si O O Si Si O O Si O Si Si O Si Si O O O O O O O O O O O Si O O Si Si Hf O O Hf O Hf Hf O O O O O O Hf O Hf O O O O O Hf Hf O Hf Hf O O Hf Hf O O Hf Hf Hf O O Hf O Hf O O O O O O Hf Hf O O O Hf O Hf O O O O O O O O O O O O Hf O O O Hf Hf O Y O Y O O O O Y Mo Y O O O Mo O O O Y Y O O O", "tags": "11100011000100101010111111001111011110100100110001010000101110011011010122222211221222221121222212211121121121211122221212121121112111112112112111111111111111111111111", "positions_angstrom": [[6.157, 2.468, 10.042], [5.269, 1.882, 12.42], [4.788, 1.036, 13.725], [10.055, 2.446, 9.162], [4.059, 4.326, 6.212], [10.076, 6.903, 8.004], [9.511, 9.466, 15.011], [0.689, 3.454, 17.519], [9.13, 8.247, 6.126], [6.52, 6.773, 7.967], [8.006, 0.011, 6.058], [4.685, 6.432, 10.478], [5.602, 4.932, 6.146], [1.937, 6.441, 5.904], [1.292, 4.35, 9.168], [5.473, 0.71, 6.795], [8.833, 3.814, 12.174], [7.048, 4.171, 8.199], [0.991, 9.458, 11.71], [9.766, 10.467, 7.91], [9.566, 0.398, 10.394], [5.495, 7.787, 10.005], [4.306, 0.686, 10.327], [3.125, 1.55, 9.67], [5.639, 5.15, 10.251], [9.481, 6.765, 11.772], [3.003, 5.303, 5.366], [2.064, 6.485, 7.53], [0.542, 0.359, 11.137], [8.462, 2.301, 12.672], [10.312, 3.751, 11.43], [8.867, 8.129, 14.334], [3.913, 1.186, 6.639], [9.588, 6.802, 10.157], [6.67, 3.979, 9.837], [4.14, 6.8, 11.946], [5.841, -0.073, 14.15], [9.46, 9.825, 6.42], [7.754, 4.16, 11.043], [7.665, 1.368, 8.252], [1.809, 9.397, 6.162], [8.232, 7.702, 9.756], [6.841, 5.403, 7.144], [6.835, 9.361, 8.171], [0.672, 7.393, 9.936], [10.379, 3.926, 9.799], [6.793, 7.977, 9.026], [0.389, 10.054, 5.637], [3.007, 0.001, 5.929], [4.769, 6.69, 13.456], [3.948, 2.685, 5.92], [2.892, 4.489, 9.158], [1.074, 7.456, 8.365], [0.328, 6.162, 5.6], [9.141, 1.09, 8.927], [9.542, 6.713, 6.478], [3.285, 0.395, 13.45], [3.537, 4.511, 7.693], [3.367, 3.147, 9.955], [2.476, 3.911, 15.514], [4.578, 5.756, 16.273], [3.166, 1.264, 8.084], [1.465, 8.93, 7.725], [6.674, -0.028, 11.237], [3.306, 5.928, 9.782], [2.218, 7.992, 5.4], [9.459, 5.248, 9.581], [9.586, 1.503, 13.472], [8.254, 5.712, 6.364], [1.691, 1.104, 10.266], [6.946, 0.243, 7.301], [5.704, 1.217, 10.999], [9.874, 7.777, 24.175], [2.87, 1.28, 22.606], [8.119, 3.684, 24.602], [8.123, -0.13, 23.087], [9.868, 1.282, 22.603], [4.621, -0.13, 23.09], [7.783, 9.524, 18.048], [2.484, 0.814, 18.506], [2.87, 6.528, 22.59], [1.122, 8.922, 24.607], [8.067, 0.355, 20.96], [8.125, 8.926, 24.608], [9.872, 4.0, 22.787], [6.372, 7.779, 24.179], [6.37, 9.255, 22.798], [1.124, 5.116, 23.07], [6.242, 7.284, 13.38], [2.892, 8.073, 17.128], [4.618, 8.925, 24.612], [8.402, 4.155, 17.132], [9.877, 6.528, 22.587], [2.872, 2.533, 24.188], [6.371, 2.536, 24.183], [8.12, 1.24, 24.559], [2.816, 1.339, 20.494], [9.87, 2.534, 24.185], [9.873, 9.254, 22.791], [8.172, 7.935, 19.553], [0.745, 3.919, 19.661], [7.968, 4.232, 19.087], [4.623, 1.238, 24.563], [9.883, 5.625, 19.034], [4.647, 4.119, 19.301], [1.122, -0.131, 23.085], [9.955, 0.948, 20.445], [2.665, 3.317, 19.18], [1.122, 6.48, 24.546], [4.72, 7.283, 17.742], [1.122, 3.678, 24.603], [9.916, 3.916, 16.05], [1.195, -0.039, 20.966], [4.471, 3.308, 17.254], [6.372, 4.001, 22.782], [8.125, 6.486, 24.541], [6.367, 1.281, 22.603], [2.874, 3.998, 22.789], [2.542, 2.551, 17.281], [8.123, 5.119, 23.068], [6.514, 2.998, 19.396], [4.623, 3.682, 24.604], [7.878, 5.308, 20.835], [2.872, 7.777, 24.178], [1.363, 5.275, 20.892], [6.159, 1.2, 20.442], [1.118, 1.235, 24.56], [4.752, 5.408, 20.941], [6.417, 8.262, 17.358], [0.861, 7.877, 19.974], [6.374, 6.531, 22.589], [3.465, 5.771, 18.634], [9.844, -0.34, 18.82], [10.282, 7.852, 17.473], [4.495, 2.542, 20.597], [3.726, 7.543, 14.365], [4.625, 6.485, 24.541], [1.899, 1.121, 16.026], [6.393, 6.674, 20.502], [2.872, 9.253, 22.794], [1.026, 2.371, 20.796], [4.534, 0.075, 20.92], [4.622, 5.117, 23.068], [9.869, 6.507, 13.696], [4.875, 7.808, 19.716], [2.183, 8.889, 13.368], [4.565, 5.082, 13.847], [7.098, 9.211, 12.969], [0.629, 9.392, 15.084], [0.04, 5.687, 15.565], [4.347, 2.285, 14.729], [8.77, 9.956, 16.324], [2.286, 6.276, 15.629], [9.926, 7.418, 19.114], [2.061, 2.118, 14.179], [1.265, 6.918, 13.69], [9.003, 4.664, 13.54], [9.002, 0.034, 13.815], [4.849, 4.1, 15.477], [6.575, 0.335, 18.684], [6.495, 3.868, 15.364], [9.372, 2.873, 19.65], [2.879, 6.877, 20.453], [1.347, 9.802, 17.354], [6.225, 5.59, 18.76], [10.202, 2.326, 14.725], [0.438, 1.3, 12.555]]}, "run_times": ["melt and quench of 2 cells with the learned potential PET-MAD, 64 runs (167 atoms): 3,238 to 5,527 s each on 4 vCPUs (AMD EPYC, Intel Xeon).", "r²SCAN relaxation, 128 runs (167 atoms): 131 to 953 s each on 16 vCPUs (AMD EPYC, Intel Xeon).", "HSE06 single point, 4 runs (167 atoms): 482 to 805 s each on 16 vCPUs (AMD EPYC, Intel Xeon)."]}